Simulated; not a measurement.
{"formula": "CaNiGeN", "space_group": "P4/nmm", "property": "orbital make-up of the electronic states", "method": {"name": "r²SCAN, with Löwdin's projections of the states", "program": "our DFT code", "known_error": "In our tests on 61 crystals, our DFT code and VASP agreed within 0.05 eV on a centre and 1 point on a share nine times in ten, but another choice of orbitals often changes a share by 10 to 60% of itself, and typically moves a centre by 0.1 eV, or by 0.3 for an early metal's d and 0.7 for a metal's p."}, "notes": ["Our DFT code projects the states on free atoms' orbitals, made orthogonal by Löwdin's method, and our own script averages over energy, so counts and shares are approximate.", "A shell's centre is the mean energy of the middle 80% of its filled states, over all its element's atoms, and its marks are the means around their 10% and 90% points. Its count includes its share of the bonds, so a formally empty shell has one too.", "What a shell has below the lowest energy that is counted, as in the 2s bands of N, O and F, is left out, so its count can be short.", "Energies are from the Fermi level, and states are counted down to −12 eV, or −17 for Ge 4s. A shell may have gaps between its marks, so its centre is a mean and needn't be a level. Weight in a distant band can pull a mark far out, and the centre too.", "Densities of states are of both spins, and are converged to about 5%, except beside narrow peaks and in dips. Those at the Fermi level are averaged over about 0.1 eV, so beside a steep edge they take in its tail.", "The rest of the states lies in shells that aren't named, such as most elements' outer s, or in no orbital, as between the atoms. Most metals' empty p shells aren't projected on, so their neighbours' counts and shares take in part of that weight.", "The empty d shell of Ca is projected on for the shares, and not for the counts.", "The d shell of Ca is wide enough to take in part of the neighbours' states, so its weight at the Fermi level can be too high."], "values": {"filled_shells": {"Ni 3d": {"electrons_per_atom": 8.9, "centre_eV": -2.17, "lower_mark_eV": -3.8, "upper_mark_eV": -1.1}, "Ge 4s": {"electrons_per_atom": 1.4, "centre_eV": -9.31, "lower_mark_eV": -14.8, "upper_mark_eV": -4.6}, "Ge 4p": {"electrons_per_atom": 2.6, "centre_eV": -3.88, "lower_mark_eV": -6.8, "upper_mark_eV": -1.2}, "N 2p": {"electrons_per_atom": 4.5, "centre_eV": -2.9, "lower_mark_eV": -5.0, "upper_mark_eV": -1.4}}, "states_at_the_fermi_level_per_eV_per_atom": 0.26, "mean_states_per_eV_per_atom_in_ranges_from_the_fermi_level": {"−1.5 to 0 eV": 0.5, "−0.3 to 0 eV": 0.27, "0 to 0.3 eV": 0.21, "0 to 1.5 eV": 0.24}, "shares_at_the_fermi_level_percent": {"Ni 3d": 34, "Ge 4p": 29, "N 2p": 18, "Ca 3d": 9, "Ge 4s": 5, "the rest": 6}, "states_at_the_fermi_level_per_eV_per_atom_of_its_element": {"Ca 3d": 0.092, "Ni 3d": 0.34, "Ge 4s": 0.046, "Ge 4p": 0.29, "N 2p": 0.19}}, "structure": {"origin_choice": 2, "cell": {"a": 3.614, "c": 9.007}, "sites": [["Ca", "2c", 0.25, 0.25, 0.3708], ["Ni", "2a", 0.75, 0.25, 0], ["Ge", "2c", 0.25, 0.25, 0.8351], ["N", "2c", 0.25, 0.25, 0.6342]], "relaxed_in": "r²SCAN", "starting_structure": "a calculated one, made by putting other elements into a structure from the Materials Project or the Crystallography Open Database and relaxing it with the learned potential PET-OMat"}, "ground_state": {"method": "r²SCAN", "program": "our DFT code", "energy_above_hull_meV_per_atom": 0, "magnetic_order": "none"}, "notes_on_the_results": {"notes": ["Within 1.5 eV of the Fermi level the density of states, per eV and atom and averaged over about 0.1 eV, is highest (1.45) at the lower end of that range. Within 1.5 eV of the Fermi level it is lowest (0.091) at −0.85 eV."]}, "run_times": {"this_property": ["Our DFT code, r²SCAN single point with density of states, 2 runs (8 atoms, 400 k-points, 2,592-point k-mesh for the density of states): 11 to 12 s each on 16 vCPUs (AMD EPYC).", "Of these, the runs added for the analysis of the shells (methods run: r²SCAN) used 2.9 vCPU-minutes.", "Of these, the runs added for the analysis of the Fermi level (methods run: r²SCAN) used 3.2 vCPU-minutes.", "A calculation may also rest on runs that weren't added for it."]}}